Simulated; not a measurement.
{"formula": "LiFeP2O7", "space_group": "P2_1", "property": "electronic permittivity and Born charges", "method": {"name": "HSE06 perturbation theory, with the ions held, on the structure from r²SCAN+U (U = 2.5 eV on Fe), in its magnetic order", "program": "dft", "known_error": "In our tests of HSE06 on 15 magnetic insulators, beside four in which it gave no value or didn't finish, the electronic permittivity was typically 6% from the measured one, and no crystal's mean error was much over 10%, except in two compounds of Eu, whose values were 20 and 51% too high."}, "notes": ["The indices and the reflectance, at normal incidence, hold well below the gap and above the vibrations, and the polarisability is by Clausius and Mossotti's relation. A single permittivity is a mean over directions, and the single index and the reflectance follow from the mean electronic permittivity. The principal indices are listed lowest first, and the birefringence is their spread.", "Tensors have x along a and y in the plane of a and b, and a Born tensor is that of the atom at its site's listed position, with a row for each direction of the field. An element's sites are numbered in the structure's order.", "The structure's stability wasn't tested in HSE06.", "The remaining notes are on the crystal's structure and ground state.", "In our tests on oxides, the gap in r²SCAN with a U missed measured ones by 0.5 eV on average, and was about as often too wide as too narrow.", "r²SCAN+U can choose the wrong magnetic order, or give one to a crystal that really has none."], "values": {"electronic_permittivity": 2.89, "refractive_index": 1.7, "principal_refractive_indices": [1.669, 1.703, 1.731], "birefringence": 0.062, "reflectance_below_the_gap": 0.067, "electronic_polarisability_Å3_per_formula_unit": 11.9, "electronic_permittivity_tensor": [[2.98, 0, -0.05], [0, 2.9, 0], [-0.05, 0, 2.8]], "born_charges_e": [{"site": "Li", "mean": 1.11, "tensor": [[1.02, 0.04, 0.04], [-0.04, 1.14, 0.12], [0, 0.14, 1.17]]}, {"site": "Fe", "mean": 3.86, "tensor": [[4.13, -0.43, -0.14], [0.58, 4.0, 0.14], [-0.22, -0.16, 3.44]]}, {"site": "P1", "mean": 4.05, "tensor": [[4.3, -0.27, -0.3], [0.47, 3.7, -0.9], [0.08, -0.4, 4.15]]}, {"site": "P2", "mean": 3.82, "tensor": [[4.06, -0.14, 0], [0.41, 3.75, -0.8], [-0.17, -0.85, 3.64]]}, {"site": "O1", "mean": -1.88, "tensor": [[-2.79, 0.85, 0.71], [0.84, -1.57, -0.51], [0.48, -0.35, -1.28]]}, {"site": "O2", "mean": -1.96, "tensor": [[-1.21, -0.2, 0.33], [-0.38, -2.09, 1.16], [0.34, 1.15, -2.58]]}, {"site": "O3", "mean": -1.8, "tensor": [[-2.04, 0.67, -0.52], [0.69, -1.9, 0.35], [-0.57, 0.46, -1.46]]}, {"site": "O4", "mean": -1.79, "tensor": [[-1.61, -0.64, 0.15], [-0.74, -2.33, 0.51], [0.2, 0.65, -1.43]]}, {"site": "O5", "mean": -1.79, "tensor": [[-2.22, 0.88, -0.46], [0.76, -1.76, 0.4], [-0.45, 0.32, -1.41]]}, {"site": "O6", "mean": -1.77, "tensor": [[-1.29, -0.19, -0.6], [-0.25, -1.37, -0.58], [-0.6, -0.53, -2.67]]}, {"site": "O7", "mean": -1.84, "tensor": [[-2.35, 0.28, 0.81], [0.49, -1.58, -0.5], [0.92, -0.41, -1.58]]}]}, "structure": {"cell": {"a": 4.838, "b": 8.106, "c": 6.977, "beta": 109.28}, "sites": [["Li", "2a", 0.1768, 0, 0.1671], ["Fe", "2a", 0.2186, 0.3613, 0.2342], ["P", "2a", 0.2075, 0.0768, 0.5824], ["P", "2a", 0.4019, 0.6809, 0.0235], ["O", "2a", 0.0619, 0.5375, 0.3628], ["O", "2a", 0.134, 0.1648, 0.3792], ["O", "2a", 0.1902, 0.8253, 0.9807], ["O", "2a", 0.2458, 0.516, 0.0115], ["O", "2a", 0.3923, 0.9244, 0.5853], ["O", "2a", 0.3996, 0.2088, 0.7438], ["O", "2a", 0.3962, 0.1801, 0.1029]], "relaxed_in": "r²SCAN+U (U = 2.5 eV on Fe)", "starting_structure": "a measured one from the Crystallography Open Database"}, "ground_state": {"method": "r²SCAN+U", "program": "dft", "energy_above_hull_meV_per_atom": 0, "magnetic_order": "antiferromagnetic"}, "run_times": {"this_property": ["HSE06 single point (22 atoms, 12 k-points, spin-polarised): 67 s on 16 vCPUs (Intel Xeon).", "HSE06 DFPT permittivity and Born charges with their ground state (22 atoms, 12 k-points, further k-points of its own for the field's response, spin-polarised): 8.9 min on 16 vCPUs (Intel Xeon).", "Together these used 2.7 vCPU-hours."]}}